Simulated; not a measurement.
{"formula": "SiO2", "space_group": "C2/m", "property": "effective masses", "method": {"name": "r²SCAN without spin–orbit coupling or phonons, as the bare bands' conductivity masses, averaged over each edge's carriers at 300 K", "program": "The DFT code and BoltzTraP2 26.3.1", "known_error": "We have no test on bands as narrow as its holes', whose masses depend strongly on the functional, and whose real carriers often hop as small polarons, while in our tests the electrons' masses of 12 semiconductors were 8% off HSE06's."}, "notes": ["A carrier's mass is the harmonic mean over directions.", "The distance to the next band is the least at one k-point, among the states within 0.1 eV of the edge.", "Coordinates of k are in the reciprocal axes of the conventional cell.", "The remaining notes are on the crystal's structure and ground state.", "The gap in r²SCAN is typically 20 to 30% too narrow, by our tests."], "caution": "The crystal's structure or ground state is in some doubt; see the notes after the results.", "values": {"electron_mass_mₑ": 0.65, "electron_masses_by_direction_mₑ": {"at 3° from the normal to the ab plane": 0.62, "across that direction": 0.67}, "electron_density_of_states_mass_mₑ": 0.64, "effective_density_of_conduction_states_at_300_K_per_cm3": 1.3e+19, "conduction_bottom_at": "Γ", "distance_to_the_next_conduction_band_eV": 1.48, "hole_mass_mₑ": 11, "hole_masses_by_direction_mₑ": {"along c": 5.1, "along b": 23, "normal to the bc plane": 39}, "hole_density_of_states_mass_mₑ": 11, "effective_density_of_valence_states_at_300_K_per_cm3": 9.4e+20, "valence_top_at": "near k = (0.52, 0, 0.39)", "distance_to_the_next_valence_band_eV": 0.0}, "measured": ["Measured on SiO2 (amorphous): electron mass 0.5 m_e (film, tunnelling effective mass, thermally grown thin oxide, Fowler-Nordheim tunnelling)."], "structure": {"cell": {"a": 14.087, "b": 13.651, "c": 7.443, "beta": 102.4}, "sites": [["Si", "8j", 0.0998, 0.1134, 0.4487], ["Si", "8j", 0.1112, 0.2239, 0.0824], ["Si", "8j", 0.2288, 0.1124, 0.8429], ["O", "4g", 0, 0.2534, 0], ["O", "4h", 0, 0.1506, 0.5], ["O", "4i", 0.0883, 0, 0.3844], ["O", "4i", 0.2583, 0, 0.8904], ["O", "8j", 0.1236, 0.1793, 0.2859], ["O", "8j", 0.1448, 0.1437, 0.9493], ["O", "8j", 0.1763, 0.3211, 0.0906], ["O", "8j", 0.1886, 0.125, 0.6243]], "relaxed_in": "r²SCAN", "starting_structure": "a calculated one from the Materials Project"}, "ground_state": {"method": "r²SCAN", "program": "dft", "energy_above_hull_meV_per_atom": 17, "magnetic_order": "none"}, "notes_on_the_results": {"notes": ["The remaining notes are on the crystal's structure and ground state.", "The crystal lies 17 meV per atom above another structure of this formula, a measured one (COD 9005017) in space group P3_221."]}, "run_times": {"this_property": ["r²SCAN single point with band energies, 5 runs (36 atoms, 12 k-points): from 13 s (bands at 24 k-points) to 51 s (bands at 244 k-points) on 16 vCPUs (AMD EPYC), summing to 3.2 min.", "r²SCAN single point with band energies (36 atoms, 12 k-points, bands at 1 k-point): 15 s on 4 vCPUs (AMD EPYC).", "BoltzTraP2, band interpolation and Boltzmann transport (36 atoms, 11 bands, 414 irreducible k-points): 6 s on 4 vCPUs (AMD EPYC).", "Together these used 53 vCPU-minutes."]}}